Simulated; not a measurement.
{"step": "CH3CCH* → CH3CC* + H*", "face": "η₂-CuAl(001)", "about": "Part of a network of reactions for the thermal atomic layer deposition of CuAl on itself. The slab was cut from the crystal at rev-vdW-DF2's lattice (a = 12.064, b = 4.085, c = 6.914 Å), and is 11.3 Å thick, with its lowest 70% of atoms held and Al and Cu outermost. That cell is monoclinic, with β = 124.9°. In rev-vdW-DF2 it had the lowest surface energy of 43 endings of 6 low-index faces that aren't polar, each in its smallest cell, at chemical potentials midway between those of the film's equilibria with its two neighbouring solids. In rev-vdW-DF2's tests of this slab with Cl, CO and an adatom, a finer k-mesh than the energies' moved an energy of adsorption by up to 0.02 eV (1.6%), a wider cell (where the site was the same) by 0.01 eV (1.1%), and more held layers by 0.05 eV (3.6%), where the percentages are of those energies' mean size. The film is taken to be this form of the crystal, though it may grow in another, or be amorphous.", "method": "Plane-wave PAW DFT in our DFT code. rev-vdW-DF2 made the structures and vibrations, from starts that learned potentials proposed, and r²SCAN+rVV10, optB88-vdW and RPBE are single points on those structures. optB88-vdW is close kin to rev-vdW-DF2, so their agreement shows little, and RPBE has no dispersion, so it binds large fragments too weakly. A star marks what is adsorbed. Each fragment is alone in its cell on a clean face, where a film that grows is crowded and rough. Energies are electronic, with no zero-point energy unless they say so. The slab is Al60Cu55, with its lowest 80 atoms held, in a cell of 1.23 nm² by 30 Å, with a dipole correction. Its k-mesh is 2×2 shifted for structures and 3×3 shifted for energies, which are extrapolated from a Gaussian smearing of 0.2 eV. Each energy had a search for lower electronic states. rev-vdW-DF2's also tested for a magnet, and the other methods have spin only where it found one. Wavenumbers are with the slab held still, so by the reduced mass the stretch of a bond to one of its atoms is too low, by up to about half where that atom is much the lighter. Reactants and products are each at their lowest found, and apart, from runs that aren't among those timed here. Free molecules and solids were relaxed in rev-vdW-DF2 too, in cells and meshes of their own, and each method has one cutoff for them and the slab. Atoms count as bonded within 1.22 times the sum of their covalent radii plus 0.1 Å, and hollows of different stacking aren't told apart.", "search": "The learned potential PET-MAD began 18 scans and 40 guesses with the bonds half made, and refined the lowest, which it also tried at 24 other places. Another learned potential climbed from 32 copies of the lowest tops. DFT tried 4 of the lowest paths, and a lower one may exist. Moves between sites and conformers are taken to be faster than the step. One calculator jumped between all these structures, which is the likely cause of any warning on its trajectory's energy.", "known_errors": ["Against 15 barriers of small molecules on Ru, Rh, Ir and NiAl, derived from measurements (three are those of functionals that match molecular beams, one of them RPBE), the mean absolute error was 0.41 eV (46% of the mean size) in rev-vdW-DF2, 0.50 (55%) in r²SCAN+rVV10, 0.35 (39%) in optB88-vdW and 0.16 (18%) in RPBE. On average rev-vdW-DF2 put the 7 from the gas 0.56 eV (77%) too low, the 5 splittings on the surface 0.29 eV (31%) too low and the 3 recombinations 0.28 eV (22%) too high. In rev-vdW-DF2, 29 differences between them of over 0.2 eV (0.87 on average) were 58% off, and 86% had the right sign. So rev-vdW-DF2 missed our pass mark (0.2 eV and 25%, with differences under 50% off and 85% right in sign). RPBE met it. Trends between faces are barely tested. No measured case had a halogen, a precursor or a large ligand, or was on Mo or a silicide.", "A random 162 steps were searched again on PET-MAD alone, about three times as hard and from another seed. In rev-vdW-DF2 its top was over 0.1 eV lower (about 14% of a typical barrier) in 24, and that much higher in 11. Only 10 of the lower ones were converged saddles that lead to the products, and those were at most 0.5 eV lower.", "As a test of the program alone, VASP made r²SCAN+rVV10 single points on the same structures for 1099 steps of smaller fragments without spin. Its barriers differed from our DFT code's by a mean 0.004 eV (0.6% of their mean size), and by at most 0.03."], "outcome": "The top is a saddle that was converged on DFT's forces, with a negative curvature along its mode. DFT relaxations from its two sides gave the structures before and after it. Those could stop at 0.05 eV/Å, so either may be a shelf and no true minimum.", "top_above_the_reactants_eV": {"rev-vdW-DF2": 1.57, "r²SCAN+rVV10": 1.58, "optB88-vdW": 1.65, "RPBE": 1.84, "range": "0.27 eV, 16% of their mean size (0.08 eV without RPBE)"}, "top_above_the_free_molecule_eV": {"rev-vdW-DF2": -0.37, "r²SCAN+rVV10": -0.36, "optB88-vdW": -0.42, "RPBE": 0.49, "range": "0.91 eV, 222% of their mean size (0.06 eV without RPBE)", "signs": "differ, but only by RPBE's"}, "reaction_energy_eV": {"rev-vdW-DF2": 0.78, "r²SCAN+rVV10": 0.76, "optB88-vdW": 0.75, "RPBE": 0.77, "range": "0.03 eV, 4% of their mean size (0.03 eV without RPBE)", "signs": "agree"}, "rates": {"about": "By transition-state theory, at kT/h over the highest in free energy of the top and the two sides, with no tunnelling, diffusion or count of equivalent paths. Where two fragments meet, a constant is per site, and is to be multiplied by both coverages. The adsorbate's atoms vibrate harmonically on a rigid slab, with imaginary modes and those under 50 cm⁻¹ raised to that, which understates the entropy of what is loosely bound.", "°C": [200, 300, 400], "forward": {"rev-vdW-DF2_zero_point_change_to_the_top_eV": -0.17, "rev-vdW-DF2_prefactor_over_the_top_at_300_°C_per_s": "5.9e+12", "log10_rate_constant_per_s": {"rev-vdW-DF2": [-2.3, 0.4, 2.3], "r²SCAN+rVV10": [-2.4, 0.3, 2.3], "optB88-vdW": [-3.1, -0.2, 1.8], "RPBE": [-5.1, -1.9, 0.3], "range": [2.8, 2.3, 2.0], "range_without_RPBE": [0.8, 0.6, 0.5]}}, "backward": {"rev-vdW-DF2_zero_point_change_to_the_top_eV": -0.04, "rev-vdW-DF2_prefactor_over_the_top_at_300_°C_per_s": "7.9e+11", "log10_rate_constant_per_s": {"rev-vdW-DF2": [3.9, 5.3, 6.3], "r²SCAN+rVV10": [3.6, 5.0, 6.1], "optB88-vdW": [2.7, 4.3, 5.4], "RPBE": [1.0, 2.9, 4.2], "range": [2.9, 2.4, 2.1], "range_without_RPBE": [1.2, 1.0, 0.9]}}, "from_the_gas": {"about": "Of an ideal gas that is trapped at every collision, and then either leaves or takes this step, on 15 sites a nm².", "collisions_per_site_and_s_at_10_Pa": [13000.0, 12000.0, 11000.0], "log10_chance_per_collision": {"rev-vdW-DF2": [-0.1, -0.3, -0.7], "r²SCAN+rVV10": [-0.1, -0.4, -0.8], "optB88-vdW": [0.0, -0.1, -0.4], "RPBE": [-8.4, -7.6, -7.0], "range": [8.4, 7.5, 6.6], "range_without_RPBE": [0.1, 0.3, 0.4]}}}, "in_rev-vdW-DF2": {"apart": {"CH3CCH*": "C to 1 Al (×2)", "CH3CC*": "C to 2 Al; C to 1 Al", "H*": "H to 1 Al"}, "along_the_path": {"before": {"eV_against_the_top_on_the_structures_mesh": -1.25, "parting_C1–H2_Å": 1.11, "bonded": "C to 2 Al; C to 1 Al and 1 Cu"}, "top": {"eV_against_the_top_on_the_structures_mesh": 0.0, "parting_C1–H2_Å": 1.83, "bonded": "C to 2 Al and 1 Cu; H to 1 Al; C to 1 Al and 1 Cu"}, "after": {"eV_against_the_top_on_the_structures_mesh": -0.27, "parting_C1–H2_Å": 2.78, "bonded": "C to 2 Al and 1 Cu; H to 1 Al; C to 1 Al and 1 Cu"}}, "at_the_top": {"bonds_to_the_slab_Å": {"C1–Al(s)": [2.0, 2.48], "C1–Cu(s)": [2.19], "H2–Al(s)": [1.67], "C3–Al(s)": [2.0], "C3–Cu(s)": [2.19]}, "own_bonds_Å": {"C1–C3": 1.38, "C3–C4": 1.5, "C4–H5": 1.1, "C4–H6": 1.1, "C4–H7": 1.11}, "bader_charge_e": -2.01, "bader_charges_e": {"C1": -0.86, "H2": -0.54, "C3": -0.68, "C4": 0.04, "H5": 0.01, "H6": 0.0, "H7": 0.02}, "work_function_eV": {"clean": 4.09, "with_it": 4.08}, "d_band_centre_of_the_bonded_atoms_when_clean_eV": -3.59, "largest_move_of_a_slab_atom_Å": 0.43, "wavenumbers_cm-1": "678i 109 139 190 222 292 323 377 523 715 931 962 1031 1327 1359 1415 1420 1518 2896 2950 3007", "structure_Å": "C1 0.00 0.00 0.91; H2 -1.56 0.70 1.56; C3 0.06 -1.26 1.47; C4 -0.19 -1.57 2.92; H5 0.52 -1.03 3.56; H6 -0.11 -2.65 3.13; H7 -1.21 -1.23 3.20; Cu(s) -0.23 -0.29 -1.24; Al(s) 0.90 1.61 0.13; Al(s) -2.36 0.22 0.18; Cu(s) -1.27 -2.20 0.02; Al(s) 1.28 -2.08 0.12"}}, "notes": ["No barrier was sought between the gas and its adsorbed state."], "run_times": ["a search for a fragment's poses with the learned potential PET-MAD (122 atoms): 707 s on 16 vCPUs (AMD EPYC).", "a search for a step's saddles with the learned potential PET-MAD (122 atoms): 633 s on 16 vCPUs (Intel Xeon).", "rev-vdW-DF2 search for a saddle and its ends in our DFT code, with the learned potential PET-MAD choosing the steps, 2 runs (122 atoms): 1,321 to 1,370 s each on 16 vCPUs (AMD EPYC, Intel Xeon).", "rev-vdW-DF2 relaxation of a slab in our DFT code (115 atoms): 109 s on 16 vCPUs (Intel Xeon).", "rev-vdW-DF2 single point on a slab in our DFT code, with a search for lower electronic states, 3 runs (115 to 122 atoms): 36 to 566 s each on 16 vCPUs (AMD EPYC).", "r²SCAN+rVV10 single point on a slab in our DFT code, with a search for lower electronic states, 2 runs (115 to 122 atoms): 228 to 515 s each on 16 vCPUs (AMD EPYC, Intel Xeon).", "optB88-vdW single point on a slab in our DFT code, with a search for lower electronic states, 2 runs (115 to 122 atoms): 79 to 135 s each on 16 vCPUs (AMD EPYC, Intel Xeon).", "RPBE single point on a slab in our DFT code, with a search for lower electronic states, 2 runs (115 to 122 atoms): 79 to 85 s each on 16 vCPUs (AMD EPYC, Intel Xeon).", "searches for saddles and their ends with a learned potential, and not DFT (122 atoms): 17 s on one shared H100.", "rev-vdW-DF2 force constants of an adsorbate by finite differences in our DFT code, 2 runs (122 atoms): 614 to 1,122 s each on 16 vCPUs (Intel Xeon)."]}